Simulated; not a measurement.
{"material": "amorphous SiO₂/largely crystalline HfO₂ with an oxide layer of 50% Be and 50% Ho, at 10.9×10¹⁴ cations/cm²", "family": "thinner and thicker dipole layers between amorphous silica and largely crystalline hafnia", "design": {"dopant": "Ho", "codopant": "Be", "share": 50, "cations": 12}, "added_cations_1e14_per_cm2": {"Be": 5.44, "Ho": 5.44}, "method": "Learned potentials made this structure. NEP89 quenched the two films, and PET-MAD relaxed them, and then, with every mass set to 25 u, melted the middle of the stack at 5000 K, held it at 3200 K for 4.5 ps, cooled it to 1400 K in 9 ps and then to 100 K, and relaxed it. r²SCAN in our DFT code at 500 eV (PAW, Γ point, dipole correction) then relaxed it for up to 12 steps, towards 0.12 eV/Å. Atoms tagged 0 stayed where the potentials put them, and those tagged 2 moved as one body. The undoped stacks' and crystalline oxides' values were calculated beforehand in our DFT code, with the same PAW files. A threshold shift is the vacuum step of a blank, which is the same stack with a layer of HfO₂, less this stack's. The learned potential is poor for open 4f shells, so it melted Y in place of Ho, and only the DFT relaxation tells the two apart. There Ho is trivalent, with its 4f electrons held in the core, so their levels are left out of the gap. The blank's layer has as many cations as this one. What HSE06 adds to the blank is taken from a blank with eight. No cell was tested for whether bonds still join the silica to the hafnia.", "check_against_measurements": "At this dose the method failed its check. With La, Al and Y, mean shifts from the blank were 0.37 V off, where predicting no shift gives 0.29, though the three came out in the measured order. From the stack with no layer, which wasn't the check's zero, they were 0.20 V off. The measured values were interpolated or scaled from other doses, and the other elements and quantities are unchecked at this one. No measured shift was compared for Be. No measured shift was compared for Ho.", "limits": "There is no silicon channel, gate metal or fixed charge, and the layer was put at the interface by hand. The potentials have no explicit long-range electrostatics. PET-MAD's energies favour large dipoles more than r²SCAN's do, so it probably exaggerates differences between layers. The slab's free faces can set its gap. The melt's height is fixed by an assumed volume for each oxide, which the added thickness mostly repeats.", "note": "This is one small glass. Its step scatters from glass to glass by 0.6 to 1.2 V, depending on the layer, so only the mean of many is a prediction. A state's shares are as our DFT code divides it among the atoms, and another division would give other shares.", "caution": "Some of these results are doubtful; see the notes after them.", "zero_of_the_shifts": "The blank only adds HfO₂ to HfO₂, which should shift nothing, yet its vacuum step lies 0.41 ± 0.05 V from that of the stack with no layer, for an unknown cause. So the zero of these shifts is unsure by about that much, and those from the blank were mostly more negative than the measured ones. This layer's mean shift is negative from the blank and positive from the stack with no layer, so the calculation doesn't show which way it moves a threshold.", "threshold_shift_of_all_cells_V": {"mean": -0.375, "standard_error": 0.075, "cells": 128, "mean_from_the_stack_with_no_layer": 0.035}, "r2SCAN": {"vacuum_step_hafnia_less_silica_eV": 0.592, "slab_gap_eV": 3.429, "highest_filled_state_shares": {"O": 0.96, "Si": 0.0, "Hf": 0.04, "Ho": 0.0, "Be": 0.0}, "lowest_empty_state_shares": {"O": 0.69, "Si": 0.2, "Hf": 0.03, "Ho": 0.04, "Be": 0.04}, "threshold_shift_V": -0.685, "largest_force_left_eV_per_angstrom": 0.047, "dopants": {"Be": {"effective_coordination_number": 2.93, "oxygen_bond_angstrom": 1.546, "share_of_its_oxygens_on_Si": 0.24, "share_of_its_oxygens_on_Hf": 0.59}, "Ho": {"effective_coordination_number": 5.1, "oxygen_bond_angstrom": 2.235, "share_of_its_oxygens_on_Si": 0.17, "share_of_its_oxygens_on_Hf": 0.75}}, "Si_O_Si_bridges": 45, "oxygens_on_one_Si": 6, "O_O_bonds": 0}, "HSE06_on_that_structure": {"vacuum_step_hafnia_less_silica_eV": 0.569, "slab_gap_eV": 4.41}, "structure_from_the_learned_potentials": {"cell_angstrom": [10.5, 10.5, 29.0], "elements": "O O O O Si O O Si O O O Si O O Si O O Si O O O O O O O O O O Si O Si O Si O O Si O Si O O O O Si O Si O O Si O O Si Si Si O O Si O O O O O Si Si O Si Si O Si Si Si O O O O O O O O O O O Hf Hf O Hf Hf O O O O O O O O O O O O O Hf O Hf O Hf O O O Hf O O O O Hf O O O O O Hf O Hf O Hf Hf Hf Hf Hf Hf Hf Hf O O O Hf Hf O O Hf O O O Hf O Hf O Ho Ho Be O Ho O Ho Ho O O O Be O O O O Be O Be O O O Be Be Ho O", "tags": "101111010100111100110011010010011000100010010101010101110000000101001001112111112221212111222121222222121211122211112212112111112122122222221112111111111111111111111111111", "positions_angstrom": [[1.286, 2.033, 9.664], [8.316, 8.392, 5.284], [3.883, 5.859, 11.984], [1.076, 10.407, 12.109], [1.691, 3.09, 10.829], [8.832, 4.155, 12.023], [6.318, 6.711, 5.106], [4.256, 4.741, 10.937], [1.421, 1.264, 5.36], [4.96, 1.761, 10.039], [6.534, 1.057, 5.785], [5.37, 5.598, 5.797], [3.773, 9.905, 9.908], [6.323, 10.177, 10.261], [0.483, 1.317, 12.624], [1.61, 2.428, 12.299], [9.181, 1.003, 5.426], [1.27, 0.757, 8.657], [9.708, 1.701, 11.674], [5.56, 3.9, 11.525], [0.269, 9.429, 5.56], [5.67, 9.144, 5.592], [0.012, 6.083, 12.734], [3.275, 7.471, 8.906], [2.613, 5.385, 7.401], [7.589, 8.236, 11.96], [7.86, 4.992, 7.962], [8.038, 2.604, 7.142], [6.634, 8.68, 10.74], [3.978, 0.631, 5.56], [2.709, 4.539, 6.016], [9.327, 5.981, 10.174], [3.67, 8.32, 10.222], [3.137, 3.019, 6.314], [5.168, 0.045, 7.858], [8.206, 8.943, 8.185], [1.092, 9.895, 9.497], [0.126, 0.5, 5.943], [1.202, 4.577, 5.424], [2.591, 0.856, 7.73], [3.174, 3.592, 10.663], [9.595, 8.329, 7.606], [6.825, 8.054, 5.867], [5.212, 7.9, 10.695], [2.78, 1.459, 6.229], [4.518, 5.268, 9.431], [8.992, 4.563, 5.622], [10.035, 5.215, 11.535], [10.44, 6.802, 5.632], [5.501, 1.62, 12.8], [10.389, 5.257, 6.105], [1.062, 9.253, 10.991], [3.793, 6.082, 8.241], [10.278, 8.376, 11.229], [9.18, 3.468, 9.557], [5.781, 2.265, 11.36], [3.939, 5.173, 5.129], [8.042, 10.459, 7.619], [7.034, 8.044, 7.496], [0.086, 0.824, 7.556], [4.993, 6.322, 7.198], [9.786, 8.22, 5.991], [7.77, 4.099, 6.612], [8.001, 8.459, 9.72], [9.235, 4.966, 8.831], [5.035, 0.274, 9.438], [6.305, 4.276, 5.954], [5.329, 0.082, 6.235], [8.772, 2.844, 11.007], [7.97, 1.132, 6.507], [10.423, 5.112, 7.739], [2.403, 8.302, 11.254], [6.783, 2.084, 19.301], [8.572, 2.846, 17.48], [5.727, 7.075, 23.84], [4.465, 4.237, 14.733], [4.69, 3.447, 20.266], [8.551, 0.259, 17.863], [6.9, 4.722, 15.913], [2.477, 4.956, 19.09], [8.489, 1.823, 22.078], [1.769, 8.82, 23.466], [4.356, 0.072, 22.367], [6.018, 6.358, 13.74], [9.603, 3.573, 22.367], [4.498, 5.193, 19.281], [5.767, 5.318, 21.884], [5.537, 9.678, 17.962], [9.434, 8.353, 17.521], [6.679, 4.993, 18.821], [8.168, 7.069, 23.892], [2.917, 0.071, 23.891], [3.24, 5.322, 22.079], [0.303, 1.666, 18.498], [0.476, 7.073, 23.838], [9.424, 3.567, 20.159], [5.727, 3.571, 23.842], [0.519, 8.819, 21.881], [2.917, 3.571, 23.894], [1.768, 5.321, 23.466], [8.168, 0.07, 23.891], [7.021, 8.82, 23.468], [5.138, 9.445, 14.198], [1.769, 1.819, 23.467], [0.154, 5.277, 18.179], [0.517, 5.322, 21.88], [7.188, 8.093, 19.228], [0.023, 10.032, 18.319], [4.47, 7.057, 20.196], [3.24, 1.822, 22.078], [8.491, 8.82, 22.077], [8.488, 5.322, 22.076], [6.677, 3.503, 17.447], [5.339, 1.814, 16.761], [0.171, 10.422, 16.356], [2.337, 9.259, 14.357], [8.168, 3.573, 23.894], [5.767, 1.813, 21.884], [1.702, 6.718, 18.079], [0.517, 1.812, 21.882], [3.579, 3.15, 16.137], [4.429, 0.036, 20.136], [7.02, 1.819, 23.468], [5.454, 8.72, 19.81], [1.89, 0.288, 15.425], [1.224, 3.479, 18.281], [8.822, 1.812, 19.382], [5.67, 0.847, 14.737], [4.354, 3.572, 22.371], [4.141, 0.715, 18.21], [2.917, 7.071, 23.892], [5.768, 8.819, 21.884], [9.628, 0.031, 20.161], [9.606, 0.072, 22.365], [7.02, 5.321, 23.469], [3.24, 8.821, 22.077], [0.477, 3.573, 23.836], [4.355, 7.073, 22.368], [5.727, 0.072, 23.84], [0.476, 0.071, 23.838], [3.646, 6.784, 17.646], [7.456, 9.017, 17.45], [7.339, 10.185, 15.471], [9.605, 7.072, 22.365], [0.738, 4.394, 10.818], [8.919, 1.282, 15.844], [5.073, 6.206, 15.995], [10.046, 7.856, 16.194], [4.673, 4.381, 17.393], [6.486, 4.144, 13.885], [1.237, 8.478, 19.11], [8.818, 5.557, 19.414], [7.344, 8.171, 14.267], [1.652, 3.594, 16.355], [3.544, 1.42, 15.007], [9.838, 7.188, 20.325], [3.806, 8.677, 14.272], [3.615, 7.13, 14.298], [7.338, 2.168, 10.954], [6.761, 7.592, 16.261], [0.259, 1.254, 14.214], [8.905, 7.936, 10.983], [7.221, 2.213, 14.74], [0.421, 8.238, 20.417], [1.002, 7.208, 16.264], [9.541, 7.974, 14.75], [3.043, 2.39, 18.15], [5.799, 2.375, 20.402], [4.525, 6.416, 13.252], [1.13, 7.348, 14.068], [2.703, 10.316, 17.231]]}, "structure_after_r2SCAN": {"cell_angstrom": [10.5, 10.5, 29.0], "elements": "O O O O Si O O Si O O O Si O O Si O O Si O O O O O O O O O O Si O Si O Si O O Si O Si O O O O Si O Si O O Si O O Si Si Si O O Si O O O O O Si Si O Si Si O Si Si Si O O O O O O O O O O O Hf Hf O Hf Hf O O O O O O O O O O O O O Hf O Hf O Hf O O O Hf O O O O Hf O O O O O Hf O Hf O Hf Hf Hf Hf Hf Hf Hf Hf O O O Hf Hf O O Hf O O O Hf O Hf O Ho Ho Be O Ho O Ho Ho O O O Be O O O O Be O Be O O O Be Be Ho O", "tags": "101111010100111100110011010010011000100010010101010101110000000101001001112111112221212111222121222222121211122211112212112111112122122222221112111111111111111111111111111", "positions_angstrom": [[1.3, 2.056, 9.634], [8.316, 8.392, 5.284], [3.79, 5.973, 11.842], [1.291, 10.683, 12.012], [1.623, 3.193, 10.753], [8.974, 4.089, 11.95], [6.318, 6.711, 5.106], [4.191, 4.764, 10.922], [1.421, 1.264, 5.36], [4.927, 1.861, 9.924], [6.534, 1.057, 5.785], [5.37, 5.598, 5.797], [3.755, 9.942, 9.883], [6.296, 10.295, 10.229], [0.367, 1.42, 12.515], [1.266, 2.729, 12.258], [9.181, 1.003, 5.426], [1.27, 0.757, 8.657], [9.598, 1.546, 11.485], [5.495, 3.958, 11.535], [0.269, 9.429, 5.56], [5.67, 9.144, 5.592], [0.04, 6.092, 12.601], [3.304, 7.473, 8.918], [2.613, 5.385, 7.401], [7.539, 8.565, 12.021], [7.86, 4.992, 7.962], [8.038, 2.604, 7.142], [6.615, 8.819, 10.73], [3.978, 0.631, 5.56], [2.709, 4.539, 6.016], [9.28, 5.978, 10.115], [3.675, 8.353, 10.223], [3.137, 3.019, 6.314], [5.168, 0.045, 7.858], [8.206, 8.943, 8.185], [1.056, 9.905, 9.505], [0.126, 0.5, 5.943], [1.202, 4.577, 5.424], [2.591, 0.856, 7.73], [3.157, 3.55, 10.763], [9.595, 8.329, 7.606], [6.825, 8.054, 5.867], [5.241, 7.976, 10.663], [2.78, 1.459, 6.229], [4.471, 5.192, 9.389], [8.992, 4.563, 5.622], [10.065, 5.229, 11.405], [10.44, 6.802, 5.632], [5.248, 1.571, 12.655], [10.389, 5.257, 6.105], [1.133, 9.4, 11.058], [3.793, 6.082, 8.241], [10.305, 8.632, 11.488], [9.152, 3.43, 9.492], [5.674, 2.319, 11.317], [3.939, 5.173, 5.129], [8.042, 10.459, 7.619], [7.034, 8.044, 7.496], [0.086, 0.824, 7.556], [4.993, 6.322, 7.198], [9.786, 8.22, 5.991], [7.77, 4.099, 6.612], [8.039, 8.589, 9.766], [9.235, 4.966, 8.831], [4.991, 0.347, 9.415], [6.305, 4.276, 5.954], [5.329, 0.082, 6.235], [8.733, 2.816, 10.94], [7.97, 1.132, 6.507], [10.423, 5.112, 7.739], [2.411, 8.377, 11.252], [6.458, 2.106, 19.142], [8.236, 2.901, 17.319], [5.315, 7.081, 23.639], [4.235, 4.272, 14.562], [4.319, 3.418, 20.05], [8.223, 0.328, 17.678], [6.611, 4.782, 15.856], [2.16, 4.957, 18.913], [8.078, 1.83, 21.877], [1.358, 8.826, 23.266], [3.944, 0.078, 22.166], [5.811, 6.432, 13.664], [9.192, 3.58, 22.166], [4.192, 5.203, 19.151], [5.356, 5.324, 21.683], [5.116, 9.72, 17.744], [9.072, 8.398, 17.391], [6.325, 5.024, 18.7], [7.757, 7.076, 23.692], [2.506, 0.077, 23.69], [2.829, 5.328, 21.878], [-0.046, 1.706, 18.228], [0.065, 7.079, 23.638], [9.087, 3.578, 19.968], [5.315, 3.577, 23.641], [0.108, 8.826, 21.681], [2.506, 3.577, 23.694], [1.357, 5.327, 23.266], [7.757, 0.077, 23.69], [6.61, 8.826, 23.267], [4.848, 9.461, 14.093], [1.358, 1.825, 23.266], [-0.173, 5.315, 18.02], [0.106, 5.328, 21.68], [6.781, 8.235, 19.129], [-0.228, 10.062, 18.115], [4.061, 7.072, 20.015], [2.829, 1.829, 21.877], [8.08, 8.827, 21.877], [8.077, 5.328, 21.876], [6.324, 3.503, 17.351], [5.014, 1.85, 16.607], [-0.225, 10.376, 16.118], [2.05, 9.241, 14.261], [7.756, 3.579, 23.693], [5.356, 1.819, 21.684], [1.406, 6.738, 17.998], [0.105, 1.818, 21.682], [3.255, 3.207, 15.953], [4.008, 0.082, 19.927], [6.608, 1.826, 23.268], [5.0, 8.753, 19.616], [1.541, 0.273, 15.3], [0.882, 3.534, 18.069], [8.51, 1.816, 19.206], [5.382, 0.869, 14.634], [3.943, 3.579, 22.17], [3.738, 0.733, 18.029], [2.506, 7.077, 23.691], [5.357, 8.825, 21.683], [9.32, 0.032, 19.935], [9.194, 0.078, 22.164], [6.609, 5.327, 23.268], [2.829, 8.827, 21.876], [0.066, 3.579, 23.636], [3.944, 7.079, 22.167], [5.316, 0.078, 23.639], [0.065, 0.078, 23.638], [3.344, 6.819, 17.504], [7.113, 9.098, 17.369], [7.042, 10.235, 15.344], [9.194, 7.078, 22.164], [0.784, 4.553, 10.536], [8.609, 1.335, 15.731], [4.799, 6.238, 15.919], [9.707, 7.846, 16.108], [4.344, 4.402, 17.233], [6.271, 4.222, 13.871], [0.893, 8.491, 18.986], [8.499, 5.532, 19.24], [7.061, 8.216, 14.25], [1.351, 3.727, 16.149], [3.203, 1.405, 14.925], [9.423, 7.208, 20.115], [3.528, 8.678, 14.175], [3.374, 7.127, 14.234], [7.25, 2.256, 10.994], [6.44, 7.637, 16.203], [0.03, 1.289, 14.073], [8.889, 8.434, 11.207], [6.92, 2.248, 14.611], [-0.012, 8.27, 20.228], [0.686, 7.257, 16.209], [9.231, 7.888, 14.645], [2.679, 2.425, 17.896], [5.437, 2.372, 20.225], [4.317, 6.453, 13.196], [0.863, 7.364, 14.068], [2.17, 10.336, 17.198]]}, "notes_on_the_results": {"known_limit": "Where our DFT code holds a lanthanide's 4f shell in the core, it uses pslibrary's PAW files with an added f projector. That projector was set by agreement with VASP, so a repeat in VASP isn't wholly independent. "}, "run_times": ["melt and quench of 2 cells with the learned potential PET-MAD, 64 runs (171 atoms): 2,297 to 5,352 s each on 4 vCPUs (AMD EPYC, Intel Xeon).", "r²SCAN relaxation in our DFT code, 128 runs (171 atoms): 134 to 730 s each on 16 vCPUs (AMD EPYC, Intel Xeon).", "HSE06 single point in our DFT code, 4 runs (171 atoms): 404 to 484 s each on 16 vCPUs (AMD EPYC)."]}